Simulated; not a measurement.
{"formula": "Na2MgGeSe4", "space_group": "I-42m", "property": "relaxed structure and formation energy", "method": {"name": "r²SCAN", "program": "dft", "known_error": "On compounds other than oxides and halides in our tests, it missed measured formation enthalpies by 0.06 eV per atom and volumes by 1.6% on average. Its competing phases and elements may have used any of our builds. Put on one zero, their energies agreed within 0.13 meV per atom in nine of ten, but about one magnetic run in fifty ended in another state."}, "notes": ["A learned potential took the relaxation's first steps, and DFT finished it. No distortion of lower symmetry was looked for, except any that an order of spins or orbitals brings, so the crystal may be unstable against one.", "The hull is built from a list of measured and predicted phases of these elements, in the same method. Most of those were relaxed by a learned potential and then loosely by DFT, which in a few left the potential's cell as it was.", "The formation energy is relative to bcc Na, hcp Mg, diamond Ge and trigonal Se.", "Our list of phases has no other structure of this formula, so none was compared.", "The gap in r²SCAN is typically 20 to 30% too narrow, by our tests."], "values": {"formation_energy_eV_per_atom": -1.026, "energy_above_hull_meV_per_atom": 19, "cohesive_energy_eV_per_atom": 3.26, "band_gap_eV": 1.98, "gap_is_direct": true, "least_direct_gap_eV": 1.98, "density_g_per_cm3": 4.0, "volume_Å3_per_atom": 23.8, "magnetic_order": "none", "dimensions_of_bonding": 3, "is_polar": false, "nearest_neighbours_Å": {"Ge–Se": 2.37, "Mg–Se": 2.61, "Na–Se": 3.17}, "neighbours": {"Na": "8 Se (4 at 3.17 and 4 at 3.35 Å) and 2 Na at 3.29 Å", "Mg": "4 Se at 2.61 Å [MgSe₄ tetrahedron, angles 91 to 119°]", "Ge": "4 Se at 2.37 Å [GeSe₄ tetrahedron, angles 104 to 112°]", "Se": "1 Ge at 2.37 Å, 1 Mg at 2.61 Å and 4 Na (2 at 3.17 and 2 at 3.35 Å)"}, "shortest_distances_of_other_pairs_Å": {"Mg–Ge": 3.29, "Na–Mg": 3.8, "Na–Ge": 3.8}, "lowest_mixture_of_other_formulas": [{"formula": "Na2GeSe3", "space_group": "P2_1/c", "share_of_atoms": 0.75, "formation_energy_eV_per_atom": -0.903, "structure_is_from": "the Materials Project"}, {"formula": "MgSe", "space_group": "P6_3mc", "share_of_atoms": 0.25, "formation_energy_eV_per_atom": -1.473, "structure_is_from": "the Materials Project"}], "energy_above_that_mixture_meV_per_atom": 19}, "structure": {"cell": {"a": 7.603, "c": 6.588}, "sites": [["Na", "4c", 0, 0.5, 0], ["Mg", "2a", 0, 0, 0], ["Ge", "2b", 0, 0, 0.5], ["Se", "8i", 0.1735, 0.1735, 0.2775]], "relaxed_in": "r²SCAN", "before_relaxation": {"source": "a calculated one from the Alexandria database", "space_group": "I-42m", "cell": {"a": 7.656, "c": 6.64}, "sites": [["Na", "4c", 0, 0.5, 0], ["Mg", "2a", 0, 0, 0], ["Ge", "2b", 0, 0, 0.5], ["Se", "8i", 0.1745, 0.1745, 0.2767]]}}, "notes_on_the_results": {"notes": ["Through its 8 Se, Na shares faces with 2 Na, edges with 4 Na, 2 Mg and 2 Ge, and corners with 8 Na, 4 Mg and 4 Ge. Through its 4 Se, Mg shares edges with 4 Na and 2 Ge, and corners with 8 Na. Through its 4 Se, Ge shares edges with 4 Na and 2 Mg, and corners with 8 Na.", "The MgSe in the mixture lies 11 meV per atom below a measured form, which is in space group Fm-3m (COD 9008673).", "No moments survive from a start with parallel spins.", "The band gap is direct, at the zone-boundary point k = (1, 0, 0). Here k is in the reciprocal axes of the conventional cell."]}, "run_times": {"relaxation_and_ground_state": ["The learned potential PET-MAD, first guess at the structure, which DFT may not use (8 atoms): 14 s on 4 vCPUs (AMD EPYC).", "r²SCAN single point, 2 runs (8 atoms): 13 s (192 k-points) and 15 s (45 k-points, spin-polarised) on 4 vCPUs (Intel Xeon).", "r²SCAN relaxation (8 atoms, 45 k-points, 5 steps): 14 s on 4 vCPUs (Intel Xeon).", "r²SCAN single point with band energies, 2 runs (8 atoms, 45 k-points): 7 s (bands at 3 k-points) and 24 s (bands at 36 k-points) on 4 vCPUs (Intel Xeon).", "Together these used 5.8 vCPU-minutes."]}}